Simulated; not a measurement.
{"what": "The least recoil energy that knocks O off a surface, as in sputtering and in the ion step of plasma atomic layer etching", "surface": "fluorinated monoclinic ZrO₂(-111), with 18.0 F per nm²", "kick": "It's given to the O atom, 25° from the outward normal, towards one azimuth that was drawn at random from those with no atom straight ahead.", "series": "Other records change the material, its ending, the modifier, its coverage, the kicked atoms or the angle.", "method": "Born–Oppenheimer molecular dynamics in plane-wave PAW DFT, with r²SCAN in VASP, a cutoff of 400 eV and no dipole correction. It has Γ alone, Gaussian smearing of 0.08 eV, whose free energy it follows, and the PAW files F, O and Zr_sv.", "search": "The kicked atoms are given one common velocity, and the rest start still, at 0 K. Velocity Verlet moves them on VASP's forces, with no thermostat and a time step that keeps each move under about 0.1 Å. As bonds stretch, the electrons are solved again from spin-polarised starts, and a lower state is taken. A trial near the threshold then goes back to about where that state became the lower. The energy that it still gains is added to the outward motion of the kicked atoms and their ligands. A trial ends once the leading atom has turned back, or has come clear, with whatever it carries, by 2.5 Å more than the covalent radii's sum and at least 4 Å, or by 0.8 Å less once it's over the whole slab and pulled by under 0.2 eV/Å. One that does neither in 1.6 ps or 700 steps, or that nears the slab's next image, counts as not leaving. One that is clear counts as leaving if it has energy to spare. That is its kinetic energy along the normal, less the binding that remains and the numerical drift of the total energy, of which a hot molecule, or one with atoms that weren't kicked, is charged only its rise's share. The binding comes from the slab and the fragment calculated apart, each neutral and as it stands. Kicks are tried until one that takes it off and one that doesn't lie within 6%. That assumes that a stronger kick never does less, which can fail where the atom runs into others or can take them with it. Where that seemed likely, a weaker kick was tried too.", "limits": "This is one site and one direction, and counts only the first flight. What leaves is taken to be neutral, and the electrons stay in their lowest state that was found. Their total spin is free to change, which a real flight may be too quick for, and would then cost more. There are no vibrations, which would spread the threshold, and no spin–orbit coupling, which would lower it for a heavy open-shell atom. It isn't the ion energy at which sputtering begins, since an ion passes on only part of its energy, and that has to be turned outwards.", "check_against_measurements": "Three thresholds in r²SCAN were checked against electron-beam damage. A threshold's largest part is the energy to free an atom, which was checked by 24 elements' cohesive energies, without zero-point or spin–orbit terms. In r²SCAN those are a mean of 0.36 eV (6%) off, and the differences between elements 0.51 eV (25%), of which 94% have the right sign. The three thresholds meet the marks that were set beforehand, and those differences miss theirs, of 20%. Neither check has a surface of this sort, so it's unchecked.", "slab": "Zr₃₆F₄₈O₄₈, over 133 Å². The slab was cut from the bulk crystal, with 3 trilayers, of which the lowest is held. Some of the top layer's O were each exchanged for two F, at places that were sought with the learned potential PET-MAD and ranked in r²SCAN+rVV10. That layer is an oxyfluoride, with about a quarter of the F below the surface. Its back has the same ending, which is held too. A search found a rearranged form of the unmodified surface that r²SCAN+rVV10 puts 1.83 eV a cell lower, which wasn't used. Its lattice is r²SCAN+rVV10's, from our DFT code. Its free atoms were relaxed in r²SCAN in VASP, to a largest force of 0.03 eV/Å.", "threshold_in_r²SCAN": {"eV": 11.1, "between_eV": [10.82, 11.41], "found": "as the middle of those two kicks, to within 2.7%", "the_O_leaves_just_above_it_as": "O", "ratio_to_the_frozen_removal_energy": 1.17}, "the_kicked_atoms": {"about": "In r²SCAN, before the kick. Bonds are judged by distance, up to 1.25 times the covalent radii's sum, but none is counted between a compound's cations, and only one for an H on a non-metal. Bader's charges scatter by about 0.1 e between like atoms.", "kicked_mass_Da": 16.0, "depth_of_the_O_under_the_highest_atom_Å": 1.89, "bonds_to_the_rest_Å": {"O–Zr": [1.97, 2.04, 2.16]}, "Bader_charges_e": {"the_kicked_O": -1.26, "mean_of_the_atoms_that_hold_it": {"Zr": 2.75}}, "the_slab's_gap_on_these_k_points_eV": 4.7}, "frozen_removal_energy": {"about": "The energy to take the kicked atoms far away with every atom frozen, theirs and the slab's, as single points on the r²SCAN structure. The slab and the free atoms are each neutral, and each the lowest that a few starting spins led to. The other methods start from r²SCAN's electronic states, and only rVV10 has long-range dispersion. Nothing relaxes, so it's more than a desorption energy.", "eV": {"r²SCAN": 9.5, "r²SCAN+rVV10": 9.62, "PBEsol": 9.85, "RPBE": 8.74, "HSE06": 9.22}, "the_methods": "agree that it costs energy", "spread_eV": 1.11, "spread_%_of_r²SCAN's": 11.7, "moments_in_r²SCAN_μB": {"free O": 2, "the slab that is left": 0.0}}, "trials_in_r²SCAN": [{"kick_eV": 10.82, "outcome": "the O turned back", "after_fs": 70, "steps_calculated": 60, "highest_rise_Å": 2.54, "drift_of_the_total_energy_%_of_the_kick": 0.8}, {"kick_eV": 11.41, "outcome": "O leaves", "after_fs": 245, "steps_calculated": 126, "highest_rise_Å": 4.96, "kinetic_energy_along_the_normal_eV": 0.24, "binding_that_remains_eV": 0.02, "spare_eV": 0.0, "gained_by_changes_of_spin_state_eV": 0.14, "drift_of_the_total_energy_%_of_the_kick": 1.9}, {"kick_eV": 12.04, "outcome": "O leaves", "after_fs": 82, "steps_calculated": 76, "highest_rise_Å": 3.87, "kinetic_energy_along_the_normal_eV": 0.48, "binding_that_remains_eV": 0.09, "spare_eV": 0.29, "drift_of_the_total_energy_%_of_the_kick": 0.8}, {"kick_eV": 15.01, "outcome": "O leaves", "after_fs": 46, "steps_calculated": 48, "highest_rise_Å": 3.79, "kinetic_energy_along_the_normal_eV": 3.49, "binding_that_remains_eV": 0.09, "spare_eV": 3.32, "gained_by_changes_of_spin_state_eV": 0.09, "drift_of_the_total_energy_%_of_the_kick": 0.5}], "least_energy_of_a_particle_that_could_give_the_kick": {"about": "By the kinematics of one elastic head-on collision, from the r²SCAN threshold. They hold only for one direct hit from behind the atom, as by an electron that has crossed a thin foil, and aren't thresholds for a plasma's ions.", "an_ion_eV": {"He": 17.4, "Ne": 11.3, "Ar": 13.6, "Kr": 20.6, "Xe": 28.7}, "an_electron_keV": 75.5}, "tests_of_the_method": {"The frozen removal energy in r²SCAN on a shifted 2×2 mesh": {"eV": 9.51, "difference_eV": 0.01, "difference_%": 0.1}}, "structure": {"about": "In Å, with atoms counted from 0.", "cell": [[11.97, 0.0, 0.0], [-4.981, 11.115, 0.0], [0.0, 0.0, 24.9]], "symbols": ["F", "F", "F", "F", "F", "F", "F", "F", "F", "F", "F", "F", "F", "F", "F", "F", "F", "F", "Zr", "Zr", "Zr", "O", "O", "O", "Zr", "Zr", "Zr", "Zr", "Zr", "Zr", "F", "F", "F", "Zr", "Zr", "Zr", "F", "F", "F", "O", "O", "O", "O", "O", "O", "O", "O", "O", "O", "O", "O", "O", "O", "O", "O", "O", "O", "Zr", "Zr", "Zr", "O", "O", "O", "Zr", "Zr", "Zr", "Zr", "Zr", "Zr", "O", "O", "O", "Zr", "Zr", "Zr", "O", "O", "O", "O", "O", "O", "O", "O", "O", "O", "O", "O", "O", "O", "O", "O", "O", "O", "F", "F", "F", "Zr", "Zr", "Zr", "F", "F", "F", "Zr", "Zr", "Zr", "Zr", "Zr", "Zr", "O", "O", "O", "Zr", "Zr", "Zr", "F", "F", "F", "F", "F", "F", "F", "F", "F", "F", "F", "F", "F", "F", "F", "F", "F", "F"], "positions": [[-1.879, 9.416, 2.0], [3.769, 5.708, 2.004], [9.416, 1.998, 2.005], [0.907, 5.067, 2.582], [7.224, 8.771, 2.582], [6.556, 1.361, 2.582], [2.499, 2.95, 2.812], [8.82, 6.657, 2.812], [3.168, 10.36, 2.813], [-0.054, 2.424, 2.918], [0.618, 9.832, 2.919], [6.268, 6.127, 2.92], [7.983, 3.722, 3.116], [1.662, 0.015, 3.116], [2.332, 7.427, 3.116], [5.018, 4.027, 3.456], [-0.633, 7.733, 3.457], [10.669, 0.321, 3.457], [-1.568, 9.925, 3.79], [9.733, 2.516, 3.792], [4.082, 6.22, 3.792], [-1.375, 4.358, 3.854], [4.276, 0.652, 3.855], [4.945, 8.062, 3.856], [0.73, 3.923, 4.081], [7.05, 7.628, 4.082], [6.382, 0.217, 4.083], [3.832, 2.529, 4.253], [-1.818, 6.235, 4.253], [4.502, 9.94, 4.254], [2.77, 4.612, 4.528], [-2.88, 8.319, 4.529], [8.421, 0.907, 4.529], [1.165, 7.793, 4.724], [6.815, 4.087, 4.724], [0.496, 0.382, 4.725], [1.828, 2.098, 4.913], [8.149, 5.802, 4.914], [2.499, 9.507, 4.915], [0.273, 5.912, 4.964], [5.924, 2.207, 4.965], [6.593, 9.616, 4.966], [-0.662, 2.122, 5.224], [0.008, 9.532, 5.225], [5.658, 5.827, 5.225], [8.57, 3.279, 5.473], [2.92, 6.984, 5.473], [-2.73, 10.69, 5.473], [4.519, 10.374, 6.207], [-1.801, 6.669, 6.206], [3.85, 2.964, 6.206], [1.004, 3.945, 6.524], [7.324, 7.65, 6.524], [6.655, 0.24, 6.524], [0.896, 7.701, 6.846], [6.547, 3.996, 6.846], [0.227, 0.291, 6.847], [5.557, 2.023, 7.133], [6.227, 9.432, 7.133], [-0.093, 5.728, 7.133], [4.92, 7.872, 7.328], [4.251, 0.462, 7.329], [-1.4, 4.168, 7.329], [0.384, 9.773, 7.35], [6.034, 6.068, 7.351], [-0.286, 2.363, 7.35], [8.606, 3.54, 7.556], [-2.695, 10.95, 7.556], [2.955, 7.245, 7.556], [-1.582, 9.147, 7.569], [9.718, 1.737, 7.569], [4.068, 5.441, 7.569], [8.419, 0.177, 7.763], [2.768, 3.882, 7.762], [-2.882, 7.587, 7.763], [2.446, 9.319, 8.055], [1.777, 1.909, 8.055], [8.097, 5.614, 8.056], [-3.982, 9.368, 8.378], [7.319, 1.958, 8.378], [1.668, 5.663, 8.378], [5.148, 10.347, 8.698], [4.479, 2.937, 8.697], [-1.171, 6.642, 8.697], [0.408, 10.025, 9.425], [-0.262, 2.615, 9.424], [6.058, 6.32, 9.425], [8.979, 3.786, 9.684], [2.659, 0.082, 9.684], [3.328, 7.491, 9.684], [3.072, 11.108, 9.926], [-3.247, 7.403, 9.927], [2.403, 3.698, 9.926], [0.18, 0.096, 9.996], [6.499, 3.802, 9.995], [0.849, 7.506, 9.995], [2.176, 9.232, 10.165], [7.826, 5.527, 10.166], [1.506, 1.822, 10.165], [6.226, 8.677, 10.385], [5.556, 1.267, 10.384], [-0.094, 4.973, 10.384], [5.165, 10.779, 10.645], [4.495, 3.368, 10.644], [-1.155, 7.074, 10.645], [-3.704, 9.382, 10.835], [7.596, 1.972, 10.834], [1.946, 5.677, 10.833], [9.704, 1.542, 11.049], [-1.597, 8.952, 11.049], [4.053, 5.247, 11.049], [-1.418, 3.389, 11.143], [4.901, 7.094, 11.144], [-0.749, 10.799, 11.144], [3.975, 9.285, 11.451], [3.305, 1.876, 11.451], [-2.345, 5.581, 11.451], [0.336, 2.183, 11.783], [1.005, 9.593, 11.784], [6.655, 5.888, 11.784], [8.402, 3.463, 12.008], [-2.899, 10.873, 12.009], [2.751, 7.168, 12.008], [6.517, 10.335, 12.082], [5.847, 2.925, 12.082], [0.198, 6.63, 12.082], [8.123, 8.218, 12.334], [7.452, 0.808, 12.333], [1.802, 4.513, 12.332], [5.228, 7.605, 12.941], [-1.091, 3.901, 12.94], [4.559, 0.197, 12.94]], "held_atoms": [0, 1, 2, 3, 4, 5, 6, 7, 8, 9, 10, 11, 12, 13, 14, 15, 16, 17, 18, 19, 20, 21, 22, 23, 24, 25, 26, 27, 28, 29, 30, 31, 32, 33, 34, 35, 36, 37, 38, 39, 40, 41, 42, 43, 44, 45, 46, 47], "kicked_atoms": [108], "direction_of_the_kick": [-0.258, -0.335, 0.906], "moves_of_over_0.2_Å_by_the_end_of_the_trial_at_11.41_eV": {"O 85": [-0.11, -0.3, 0.03], "F 93": [0.04, -0.21, 0.15], "F 94": [-0.09, -0.08, 0.17], "F 100": [-0.01, -0.08, 0.22], "F 101": [-0.01, -0.18, -0.11], "Zr 102": [-0.13, 0.24, -0.06], "Zr 103": [-0.05, -0.11, 0.23], "O 108": [1.02, -4.9, 4.96], "F 118": [0.14, 0.2, 0.04], "F 120": [0.11, -0.17, 0.01], "F 122": [-0.26, 0.09, -0.15], "F 123": [-0.56, 0.5, 0.2], "F 125": [-0.15, -0.24, 0.02], "F 126": [-0.26, 0.11, 0.03], "F 127": [1.06, -0.12, -0.21], "F 129": [-0.53, -0.34, 0.04]}}, "run_times": ["r²SCAN relaxation in VASP (132 atoms): 714 s on 32 vCPUs (Intel Xeon).", "single point in VASP (r²SCAN), 7 runs (131 to 132 atoms): 193 to 1,383 s each on 32 vCPUs (AMD EPYC, Intel Xeon).", "single points of a free atom or molecule in VASP, in several spin states (r²SCAN) (1 atoms): 37 s on 16 vCPUs (AMD EPYC).", "a leg of a r²SCAN trajectory in VASP, 15 runs (132 atoms): 2,611 to 7,435 s each on 32 vCPUs (AMD EPYC, Intel Xeon).", "single points in VASP (r²SCAN, r²SCAN+rVV10, PBEsol, RPBE), 2 runs (131 to 132 atoms): 331 to 415 s each on 32 vCPUs (Intel Xeon).", "single points of a free atom or molecule in VASP, in several spin states (r²SCAN, r²SCAN+rVV10, PBEsol, RPBE) (1 atoms): 45 s on 16 vCPUs (AMD EPYC).", "r²SCAN single point in VASP, with Bader's charges by critic2 (132 atoms): 221 s on 32 vCPUs (Intel Xeon).", "single points in VASP (r²SCAN, HSE06), 2 runs (131 to 132 atoms): 1,382 to 1,672 s each on 32 vCPUs (AMD EPYC, Intel Xeon).", "single points of a free atom or molecule in VASP, in several spin states (r²SCAN, HSE06) (1 atoms): 55 s on 16 vCPUs (AMD EPYC)."]}